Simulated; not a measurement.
{"fragment": "C2", "formula": "C2", "covered_by": "Si*, 18 in the cell, or 15.4 a nm²", "face": "CoSi(100)", "about": "Part of a network of reactions for the thermal atomic layer deposition of CoSi on itself. The slab was cut from the crystal at rev-vdW-DF2's lattice (a = 4.419 Å), and is 7.5 Å thick, with its lowest 50% of atoms held and Co and Si outermost. In rev-vdW-DF2 it had the lowest surface energy, by only 1 to 3%, of 29 endings of 6 low-index faces that aren't polar, each in its smallest cell, at chemical potentials midway between those of the film's equilibria with its two neighbouring solids. In rev-vdW-DF2's tests of this slab with Cl, CO and an adatom, a finer k-mesh than the energies' moved an energy of adsorption by up to 0.008 eV (0.5%), a wider cell (where the site was the same) by 0.005 eV (0.3%), and more held layers by 0.01 eV (0.7%), where the percentages are of those energies' mean size. The clean slab has no moment in rev-vdW-DF2, but r²SCAN+rVV10 has a magnetic state that is 20 meV an atom lower, which isn't used.", "method": "Plane-wave PAW DFT in our DFT code. rev-vdW-DF2 made the structures and vibrations, from starts that learned potentials proposed, and r²SCAN+rVV10, optB88-vdW and RPBE are single points on those structures. optB88-vdW is close kin to rev-vdW-DF2, so their agreement shows little. RPBE has no dispersion, so it binds large fragments too weakly, to the slab and to each other. A star marks what is adsorbed. Energies are electronic, with no zero-point energy unless they say so. PET-MAD ran with D3 dispersion. The slab is Co48Si48, with its lowest 48 atoms held, in a cell of 1.17 nm² by 25 Å, with a dipole correction. Its k-mesh is 2×2 shifted for structures and 3×3 for energies, which are extrapolated from a Gaussian smearing of 0.2 eV. Each energy had a search for lower electronic states. rev-vdW-DF2's also tested for a magnet, and the other methods have spin only where it found one. In a bond or a structure the slab's atoms are marked (s) and the layer's (l), and z is from the slab's highest atom under the layer alone. Atoms count as bonded within 1.22 times the sum of their covalent radii plus 0.1 Å, and hollows of different stacking aren't told apart. Wavenumbers are with the slab held still, so by the reduced mass the stretch of a bond to one of its atoms is too low, by up to about half where that atom is much the lighter. The layer is held still too, so the stretch of a heavy atom's bond to one of its light atoms can be several times too low. The layer serves as the surface. Its atoms stay near their places in the lowest arrangement found in which all touch the slab, and none of the slab's moves by over about 1.8 Å. Each energy is taken against that layer alone. Whatever the equation names is added to the whole layer. Whether such a layer would form, or last at a process's temperature, isn't tested here.", "the_layer_alone_in_rev-vdW-DF2": {"copies_by_their_bonds": {"Si to 1 Co and 1 Si": 10, "Si to 1 Co and 2 Si": 2, "Si to 2 Co and 2 Si": 2, "Si to 2 Co and 3 Si": 2, "Si to 2 Co and 1 Si": 1, "Si to 1 Co": 1}, "contacts_of_bonding_length_between_copies": {"Si–Si": 27}}, "known_errors": ["Against 9 binding energies of H, O and small molecules on Ru, Rh and Ir, derived from measurements, the mean absolute error was 0.33 eV (29% of the mean size) in rev-vdW-DF2, 0.49 (43%) in r²SCAN+rVV10, 0.33 (29%) in optB88-vdW and 0.29 (25%) in RPBE. In rev-vdW-DF2, all of them were too strong. RPBE's error is mostly that of NH₃ and two alkanes, which it binds too weakly or not at all. In rev-vdW-DF2, 7 differences between them of over 0.2 eV (0.61 on average) were 25% off, and 100% had the right sign. So rev-vdW-DF2 missed our pass mark (0.2 eV and 25%, with differences under 50% off and 85% right in sign). Trends between faces are barely tested. No measured case had a halogen, a precursor or a large ligand, or was on Mo or a compound.", "No measured case had B, Si, P, a bare cluster or a C–C scission, and the error in an energy of formation grows with each atom.", "That check is of clean faces. Among spectators only two values were checked, water's binding among O on Ru and CO's barrier to burning among O on Rh (with 0.44 of a layer, against the measured 0.5), and the mean absolute error was 0.18 eV (20% of the mean size) in rev-vdW-DF2, 0.33 (37%) in r²SCAN+rVV10, 0.18 (21%) in optB88-vdW and 0.27 (30%) in RPBE. These are too few for a pass.", "A lower arrangement may exist. A fragment that is no step's reactant has seldom had such a start.", "Of 161 random states and tops on covered faces, a search twice as long from another seed found one lower by over 0.1 eV for 29 (18%), by 1.12 eV at most, and only a higher one for 25. It found one for 1 of the 2 that had none.", "In 14 random cases with no spin in the narrower cells, VASP's r²SCAN+rVV10 gave the saddles' heights over their two ends within 0.008 eV of this program's on average (1.0% of their mean size), and 0.04 eV at worst."], "search": "The learned potential PET-MAD relaxed 40 starts, and then 16 changes to the lowest. Another learned potential relaxed the lowest again, with more starts. DFT relaxed 4 of the proposed structures.", "reaction": "2 CH4(g) → C2* + 4 H2(g)", "its_energy_eV": {"covered": {"rev-vdW-DF2": 3.7, "r²SCAN+rVV10": 3.91, "optB88-vdW": 3.61, "RPBE": 4.42, "range": "0.81 eV, 21% of their mean size (0.30 eV without RPBE)", "signs": "agree"}, "clean": {"rev-vdW-DF2": 3.94, "r²SCAN+rVV10": 4.13, "optB88-vdW": 4.0, "RPBE": 4.53}}, "rise_from_the_clean_face_eV": {"rev-vdW-DF2": -0.23, "r²SCAN+rVV10": -0.22, "optB88-vdW": -0.39, "RPBE": -0.11, "range": "0.28 eV, 118% of their mean size (0.17 eV without RPBE)", "signs": "agree"}, "in_rev-vdW-DF2": {"bonded": "C to 3 Si; C to 2 Si", "bonded_on_the_clean_face": "C to 2 Co and 1 Si (×2)", "bonds_to_the_slab_Å": {"C1–Si(l)": [1.86, 1.91], "C1–Si(s)": [2.12], "C2–Si(l)": [1.83, 1.9]}, "own_bonds_Å": {"C1–C2": 1.45}, "bader_charge_e": -3.15, "bader_charges_e": {"C1": -1.68, "C2": -1.47}, "work_function_eV": {"the_layer_alone": 4.58, "with_it": 4.6}, "wavenumbers_cm-1": "286 433 540 632 697 1073", "structure_Å": "C1 0.00 0.00 1.84; C2 0.87 -0.96 2.49; Si(s) 0.78 0.66 -0.02; Si(l) -0.89 1.69 1.91; Si(l) -1.23 -1.16 1.07; Si(l) 0.68 -2.80 2.08; Si(l) 2.69 -0.77 2.33"}, "doubts": ["Some of these results are doubtful; see the notes after them."], "notes_on_the_results": {"doubts": ["C2* moves distant atoms of the slab or the layer by up to 0.51 Å, so its energy may include a change of the face itself."]}, "run_times": ["a search for a fragment's layers with the learned potential PET-MAD (120 atoms): 4,148 s on 16 vCPUs (AMD EPYC).", "anneals by molecular dynamics, and relaxations with a learned potential, and not DFT (114 atoms): 152 s on one shared H100.", "relaxations with a learned potential, and not DFT, 2 runs (114 to 116 atoms): 2 to 8 s each on one shared H100.", "rev-vdW-DF2 relaxation of a slab in our DFT code, 9 runs (114 to 116 atoms): 94 to 518 s each on 16 vCPUs (AMD EPYC, Intel Xeon).", "rev-vdW-DF2 single point on a slab in our DFT code, with a search for lower electronic states, 5 runs (114 to 116 atoms): 40 to 974 s each on 16 vCPUs (AMD EPYC, Intel Xeon).", "a search for a fragment's poses with the learned potential PET-MAD (116 atoms): 457 s on 16 vCPUs (Intel Xeon).", "r²SCAN+rVV10 single point on a slab in our DFT code, with a search for lower electronic states, 2 runs (114 to 116 atoms): 251 to 306 s each on 16 vCPUs (Intel Xeon).", "optB88-vdW single point on a slab in our DFT code, with a search for lower electronic states, 2 runs (114 to 116 atoms): 51 to 145 s each on 16 vCPUs (AMD EPYC, Intel Xeon).", "RPBE single point on a slab in our DFT code, with a search for lower electronic states, 2 runs (114 to 116 atoms): 54 to 122 s each on 16 vCPUs (AMD EPYC, Intel Xeon).", "rev-vdW-DF2 force constants of an adsorbate by finite differences in our DFT code (116 atoms): 403 s on 16 vCPUs (Intel Xeon)."]}